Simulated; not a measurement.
{"material": "A free film of cubic (fluorite, Fm-3m) CeO2 with (111) faces, 5 layers of cations thick, at -2% biaxial strain, bare", "series": ["A free film of cubic (fluorite, Fm-3m) CeO2 with (111) faces, 5 layers of cations thick, bare. What changes is the strain."], "method": "Plane-wave PAW DFT in VASP 6.6.1, with static nuclei and a 600 eV cutoff, on a neutral periodic film of Ce20O40 with 14 Å of vacuum and a dipole correction. It was cut from the crystal's r²SCAN+rVV10 structure (indexed on a cell of 5.427, 5.427 and 5.427 Å at 90.0°, 90.0° and 90.0°), with a face of 7.521 × 7.521 Å at 60.0°. Energies are on a 1×2 k-mesh that is shifted off Γ. Levels are on a 2×2 one with Γ, which can miss a band's edge, and so are HSE06's energies, as differences from r²SCAN+rVV10's. One-shot HSE06 is HSE06's energy and levels on r²SCAN+rVV10's orbitals, without self-consistency. There is no vibrational energy, substrate or electrode. The learned potential PET-MAD, with an electrostatic term of ours, relaxed 257 arrangements of a face on 1 cut between the layers of cations, with the inside held, and then 10 whole films. It also relaxed 5 starts made from the forms that like films take at another thickness or strain, in a smaller cell or in a like compound. With steps from PET-MAD, r²SCAN+rVV10 relaxed 1 structure. No larger cell was searched, and no other phase unless this film or a like one fell into it. Every atom was free, with no symmetry. The other functionals' values are single points on that structure and on its crystal's. By our own marks, a film keeps its phase if at most a twentieth of its middle layers' bonds break, as few are new, and as vectors they lie within 0.35 Å of the crystal's on average. A bond that moves by over 1.2 Å counts as broken.", "known_errors": ["r²SCAN+rVV10's bare surface energies, as means over Wulff shapes, against 17 measured on oxides, nearly all by calorimetry on powders: 28% off on average (our mark is 25%), and 7 are too large in size; the changes between them are 79% off (mark 50%), and 37 of 49 go the right way. This missed our marks. The measurements disagree too: monoclinic ZrO2 has 3.45 J/m² by its heat of solution (Radha et al., 2009), and 1.93 by that of adsorbing water (Drazin and Castro, 2015).", "r²SCAN+rVV10's shifts of the outer atoms, against 18 from diffraction on TiO2, Al2O3, MgO and ZnO: 64% off on average (our mark is 40%), and 12 are too large in size; 16 of 18 have the right sign. This missed our marks.", "The crystals' ionisation energies in HSE06, one-shot or self-consistent, against 9 from photoemission on oxides and GaN: 7% off on average (our mark is 10%), and 3 are too large in size; the changes between them are 71% off (mark 50%), and 24 of 27 go the right way. This missed our marks.", "A search with twice the effort, from another seed, found a lower form, by over 0.02 J/m², in 0 of 40 bare films that keep their phase. The largest gain was 0.00 J/m², or 0% of their mean surface energy.", "The records give the forms so found, but a film with no such start may have missed as much.", "In PBEsol, Quantum ESPRESSO's energies for each area differ from VASP's by 1.1% on average, in 82 of our bare films.", "On average over the 20 of our bare CeO2 films that had both, one-shot HSE06 differs from self-consistent HSE06 by 1.1% in the energy for each area, -0.05 eV (-0.7%) in the ionisation energy and +1.02 eV (+32.1%) in the gap."], "thickness_at_the_crystal's_density_nm": 1.6, "r²SCAN+rVV10_phase": "Of the 64 bonds that its middle has as cut, it has broken 0, and it has made 0 new. As vectors they lie 0.00 Å from the crystal's. The coordination there is 7.9. So it keeps its phase.", "energies": {"about": "The film's energy over that of its crystal under the same strain, for the area of its two faces, so it's their mean.", "surface_energy_J_per_m2": {"r²SCAN+rVV10": 0.953, "r²SCAN": 0.734, "PBEsol": 0.721, "LDA": 0.919, "one-shot HSE06": 0.683, "spread_as_percent_of_the_main_value": 28}, "the_compound's_usual_phase": "cubic (fluorite, Fm-3m)", "the_film's_energy_over_that_phase's_crystal_meV_per_cation": {"r²SCAN+rVV10": 317.9, "r²SCAN": 256.7, "PBEsol": 234.2, "LDA": 279.1, "one-shot HSE06": 216.1}, "its_own_crystal's_part_of_that_meV_per_cation": {"r²SCAN+rVV10": 26.5, "r²SCAN": 32.2, "PBEsol": 13.9, "LDA": -2.0, "one-shot HSE06": 7.3}}, "r²SCAN+rVV10_stress": {"about": "The film's stress beyond its crystal's, as the mean of its two faces. It's positive where a face would shrink, and x is along the cell's first axis.", "surface_stress_N_per_m": {"xx": 3.58, "yy": 3.57, "xy": -0.01}, "the_crystal's_own_GPa": {"xx": -5.58, "yy": -5.58, "xy": 0.0}}, "levels_eV": {"the_top's_vacuum_over_the_bottom's": {"r²SCAN+rVV10": 0.0, "r²SCAN": 0.0, "PBEsol": 0.0, "LDA": 0.0}, "about_the_edges": "Against the vacuum beside each face. The film's own edges are its last filled and first empty levels, wherever in the film they lie. The crystal's edges are those of the bulk, placed by the mean potential at the middle layers' cations, so they leave out surface states and confinement.", "the_film's_own_edges": {"r²SCAN+rVV10": {"top": {"ionisation_energy": 6.83, "electron_affinity": 4.6}, "bottom": {"ionisation_energy": 6.83, "electron_affinity": 4.6}, "gap": 2.23}, "one-shot HSE06": {"top": {"ionisation_energy": 7.39, "electron_affinity": 2.87}, "bottom": {"ionisation_energy": 7.39, "electron_affinity": 2.87}, "gap": 4.52}}, "the_crystal's_edges": {"r²SCAN+rVV10": {"top": {"ionisation_energy": 6.86, "electron_affinity": 4.64}, "bottom": {"ionisation_energy": 6.86, "electron_affinity": 4.63}, "gap": 2.22}, "one-shot HSE06": {"top": {"ionisation_energy": 7.41, "electron_affinity": 2.91}, "bottom": {"ionisation_energy": 7.41, "electron_affinity": 2.9}, "gap": 4.5}}}, "r²SCAN+rVV10_structure": {"about": "Coordinations are Hoppe's effective ones, with their weighted bond lengths. An anion's charge is Bader's, with its hydrogens'. A face's anions are those down to 1.2 Å under its outer layer of cations.", "space_group_within_0.05_A": "P-3m1", "its_cut_leaves_two_like_faces": true, "the_crystal": {"coordination": 7.9, "bond_A": 2.334, "bader_charge_e": 2.38, "anions": ["8 O on 4 cations at 2.34 Å, -1.19 e"]}, "layers_of_cations_from_the_top": {"coordination": [7.0, 8.0, 7.9, 8.0, 7.0], "bond_A": [2.324, 2.334, 2.335, 2.334, 2.324], "bader_charge_e": [2.37, 2.38, 2.38, 2.38, 2.37]}, "spacings_between_them_A": [3.19, 3.211, 3.21, 3.19], "their_changes_from_the_crystal's_percent": [-0.6, 0.1, 0.1, -0.6], "each_face's_anions_and_any_foreign_ones_inside": {"top": ["4 O on 3 cations at 2.32 Å, -1.19 e", "4 O on 4 cations at 2.33 Å, -1.18 e"], "bottom": ["4 O on 3 cations at 2.32 Å, -1.19 e", "4 O on 4 cations at 2.33 Å, -1.18 e"]}, "cell_A": [[7.521, 0.0, 0.0], [3.761, 6.514, 0.0], [0.0, 0.0, 28.4]], "fractional_positions": {"O": "0.5000 0.5003 0.7537; 0.5000 0.0003 0.7537; 0.0000 0.0003 0.7537; 0.0000 0.5003 0.7537; 0.6666 0.6669 0.6967; 0.1666 0.1669 0.6967; 0.1666 0.6669 0.6967; 0.6666 0.1669 0.6967; 0.3333 0.3336 0.6419; 0.8333 0.3336 0.6419; 0.3333 0.8336 0.6419; 0.8333 0.8336 0.6419; 0.9999 0.0002 0.5846; 0.4999 0.5002 0.5846; 0.4999 0.0002 0.5846; 0.9999 0.5002 0.5846; 0.6666 0.6669 0.5285; 0.6666 0.1669 0.5285; 0.1666 0.1669 0.5285; 0.1666 0.6669 0.5285; 0.8332 0.8336 0.4715; 0.8332 0.3336 0.4715; 0.3332 0.8336 0.4715; 0.3332 0.3336 0.4715; 0.4999 0.5002 0.4155; 0.9999 0.0002 0.4155; 0.4999 0.0002 0.4155; 0.9999 0.5002 0.4155; 0.6666 0.1670 0.3581; 0.6666 0.6670 0.3581; 0.1666 0.1670 0.3581; 0.1666 0.6670 0.3581; 0.8332 0.8336 0.3033; 0.3332 0.3336 0.3033; 0.8332 0.3336 0.3033; 0.3332 0.8336 0.3033; 0.4999 0.5003 0.2463; 0.9999 0.5003 0.2463; 0.9999 0.0003 0.2463; 0.4999 0.0003 0.2463", "Ce": "0.3334 0.3336 0.7254; 0.3333 0.8336 0.7254; 0.8334 0.8336 0.7254; 0.8333 0.3336 0.7254; 0.6666 0.6669 0.6131; 0.1666 0.6669 0.6131; 0.1666 0.1669 0.6131; 0.6666 0.1669 0.6131; 0.9999 0.0002 0.5000; 0.9999 0.5002 0.5000; 0.4999 0.0002 0.5000; 0.4999 0.5002 0.5000; 0.8332 0.8336 0.3870; 0.3332 0.3336 0.3870; 0.3332 0.8336 0.3870; 0.8332 0.3336 0.3870; 0.6665 0.6670 0.2746; 0.6665 0.1670 0.2746; 0.1665 0.6670 0.2746; 0.1665 0.1670 0.2746"}}, "run_times": ["a crystal's r²SCAN+rVV10 relaxation in VASP, with steps from PET-MAD (12 atoms): 352 s on 16 vCPUs (AMD EPYC).", "a crystal's r²SCAN+rVV10 relaxation in VASP, with steps from PET-MAD (12 atoms): 736 s on 8 vCPUs (Intel Xeon).", "a search of the faces with the learned potential PET-MAD, 2 runs (60 atoms): 202 to 312 s each on 16 vCPUs (AMD EPYC).", "a film's r²SCAN+rVV10 relaxation in VASP, with steps from PET-MAD (60 atoms): 1,691 s on 16 vCPUs (AMD EPYC).", "relaxations with the learned potential PET-MAD, 2 runs (60 atoms): 61 to 80 s each on 8 vCPUs (AMD EPYC, Intel Xeon).", "a film's single points in VASP, in r²SCAN+rVV10, r²SCAN, PBEsol and the LDA, with Bader's charges by critic2 (60 atoms): 1,978 s on 16 vCPUs (AMD EPYC).", "a film's one-shot HSE06 single point in VASP, after one in r²SCAN+rVV10 (60 atoms): 1,654 s on 16 vCPUs (Intel Xeon).", "a crystal's single points in VASP, in r²SCAN+rVV10, r²SCAN, PBEsol and the LDA, with Bader's charges by critic2, 2 runs (12 atoms): 293 to 327 s each on 8 vCPUs (AMD EPYC).", "a crystal's one-shot HSE06 single point in VASP, after one in r²SCAN+rVV10, 3 runs (12 atoms): 158 to 381 s each on 8 vCPUs (AMD EPYC).", "a crystal's single points in VASP, in r²SCAN+rVV10, r²SCAN, PBEsol and the LDA, with Bader's charges by critic2 (12 atoms): 230 s on 16 vCPUs (AMD EPYC)."]}